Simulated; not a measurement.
{"formula": "BeTe", "space_group": "F-43m", "property": "point defect", "of": {"defect": "Te vacancy"}, "method": {"name": "DD-RSH-CAM supercell at one k-point, with the atoms held where r²SCAN left them after a search in PBEsol, and corrected for its size", "program": "VASP 6.6.1, with our DFT code for the band gap and the permittivities, and pydefect 0.10.1 for the correction", "known_error": "Seven anion vacancies' levels were 0.2 eV from measured ones on average."}, "notes": ["VASP then ran DD-RSH-CAM on six of the defect's structures and on the perfect cell, with the atoms held. Those are the states that were stable in r²SCAN or might become so, and the hybrid hasn't tested any other charge. The valence-band top is the perfect cell's highest level, moved by r²SCAN's step from its k-point to the true top, and the gap of 2.9 eV is DD-RSH-CAM's by our DFT code. These values leave out spin–orbit coupling, which narrows the ground state's gap by 0.29 eV. DD-RSH-CAM's share of exact exchange falls from 100% at short range to 14% at long range, which is the inverse of the crystal's electronic permittivity, and is half way between at 0.4 Å.", "The study in r²SCAN has these doubts. A charge more negative than −2 would be unusual for this defect, and isn't counted. Its last electrons may be trapped on the host's atoms beside it. Whether a charge more negative than −2 is stable isn't known, since that turns on an energy that this method can't give. The hybrid ran only on its structures, so a level beside a charge of −3 isn't settled here either.", "The remaining notes are on the crystal's structure and ground state.", "The gap in r²SCAN is typically 20 to 30% too narrow, by our tests.", "With spin–orbit coupling a gap in r²SCAN is usually too narrow, so it needn't be nearer the real one than the gap without."], "caution": "Some of these results are doubtful; see the notes after them.", "values": {"host_band_gap_eV": 2.94, "stable_charges": [2, 1, 0, -2], "further_charges_may_be_stable": true, "transition_levels": [{"charges": "+2/+1", "above_valence_band_eV": 1.39, "below_conduction_band_eV": 1.55}, {"charges": "+1/0", "above_valence_band_eV": 1.63, "below_conduction_band_eV": 1.31}, {"charges": "0/-2", "above_valence_band_eV": 2.33, "below_conduction_band_eV": 0.61}]}, "structure": {"cell": {"a": 5.658}, "sites": [["Be", "4a", 0, 0, 0], ["Te", "4c", 0.25, 0.25, 0.25]], "relaxed_in": "r²SCAN", "starting_structure": "a calculated one from the Materials Project"}, "ground_state": {"method": "r²SCAN", "program": "our DFT code", "energy_above_hull_meV_per_atom": 0, "magnetic_order": "none"}, "notes_on_the_results": {"notes": ["Charges from +2 to −4 were calculated, in a supercell of 54 atoms whose images lie 12.0 Å apart. There, at one mean-value k-point, away from Γ, VASP relaxed 20 defect structures with PBEsol, and then, with r²SCAN, the best at each charge that the defect held. A relaxation stops, often at its first step in the second functional, once it is predicted to gain under 4 meV more in the first or 8 meV in the second, and that gain is counted. One that runs out of steps may have up to 50 meV left. The size correction (after Kumagai and Oba) uses a static permittivity of 8.2.", "As the Fermi level rises through the gap, the defect's charge seems to go from +2 to +1, then 0, then −2, then −3. (+2/+1) lies 1.39 eV above the valence-band top and 1.55 eV below the conduction-band bottom. (+1/0) lies 1.63 eV above the valence-band top and 1.31 eV below the conduction-band bottom. (0/−2) lies 2.33 eV above the valence-band top and 0.61 eV below the conduction-band bottom. It takes more than one electron at once (negative U), and there the charge −1 lies 0.15 eV higher. (−2/−3) isn't settled, and came out 2.82 eV above the valence-band top and 0.12 eV below the conduction-band bottom.", "Counting from the valence-band top, the study from r²SCAN's energies, in HSE06's gap of 2.7 eV, has (+2/+1) at 1.12 eV; (+1/0) at 1.42 eV; (0/−2) at 2.09 eV; (−2/−3) at 2.62 eV. That puts (+2/+1) 1.57 eV, (+1/0) 1.27 eV, (0/−2) 0.60 eV and (−2/−3) 0.08 eV below HSE06's conduction-band bottom. Not all of that study's levels are settled.", "At a charge of +2, its 4 nearest Be (at first 2.45 Å away) move about 0.55 Å outwards. At a charge of +1, with one unpaired electron and 67% of the atoms' spin on four Be, its 4 nearest Be (at first 2.45 Å away) move about 0.25 Å outwards. At a charge of 0, its 4 nearest Be (at first 2.45 Å away) move about 0.1 Å inwards. At a charge of −2, one Be atom nearby moves 2.8 Å, into the empty site, and then has 3 Be at 2.08 to 2.22 Å. At a charge of −3, with one unpaired electron and 62% of the atoms' spin on two Be, one Be atom nearby moves 2.8 Å, into the empty site, and then has 3 Be at 2.12 to 2.18 Å.", "That near the conduction-band bottom, and at so high a charge, (−2/−3) may not lie in the gap at all, given the error of the correction for the cell's size.", "At a charge of −2 and −3 it has in effect become Be on Te's site beside a vacancy of Be. No barrier to that change was calculated, so a plain vacancy may persist, with other levels. Only the nearest neighbours are listed, so longer bonds may be left out."]}, "run_times": {"this_property": ["Our DFT code, r²SCAN DFPT permittivity and Born charges with their ground state (2 atoms, 6×6×6 k-mesh, 6×6×6 k-mesh for the density and further k-points of its own for the field's response): 8 s on 4 vCPUs (AMD EPYC).", "Our DFT code, RPA@r²SCAN dielectric matrix at one q-point with its ground state (2 atoms, 2×2×2 k-mesh, 407 empty bands, 150 eV screening cutoff): 3 s on 4 vCPUs (AMD EPYC).", "Our DFT code, DD-RSH-CAM single point (2 atoms, 6×6×6 k-mesh): 4 s on 16 vCPUs (AMD EPYC).", "Our DFT code, r²SCAN single point (2 atoms, 6×6×6 k-mesh): 3 s on 4 vCPUs (Intel Xeon).", "Our DFT code, HSE06 single point (2 atoms, 6×6×6 k-mesh): 4 s on 16 vCPUs (Intel Xeon).", "Our DFT code, r²SCAN single point with band energies (2 atoms, 7×7×7 k-mesh, bands at 4 k-points): 6 s on 4 vCPUs (Intel Xeon).", "Our DFT code, r²SCAN DFPT Γ-point phonons, permittivity and Born charges with their ground state (2 atoms, 6×6×6 k-mesh, 6×6×6 k-mesh for the density and further k-points of its own for the field's response): 9 s on 4 vCPUs (Intel Xeon).", "pydefect, finite-size charge corrections, 27 runs: 2 to 3 s each on 4 vCPUs, summing to 55 s.", "Its runs, timed or not, include those on the perfect crystal, and the semilocal search for the defect's structures."]}}